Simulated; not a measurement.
{"formula": "Mo3SeBr7", "space_group": "P3m1", "property": "Bader charges", "method": {"name": "r²SCAN+U+rVV10 (U = 2.7 eV on Mo), with Bader's analysis of the density", "program": "our DFT code", "known_error": "In our tests on over 100 crystals, our DFT code's and VASP's mean charges of an element differed by 0.01 e in the median, and by about 0.3 e at most, in perchlorates, where our DFT code's match a calculation with all the electrons."}, "notes": ["A Bader charge is not an oxidation state: in a salt it's usually smaller, and in an alloy it also counts how the atoms share the space.", "Our own script averages the atoms' charges, and gives any maximum of the density on a bond between two like atoms of a non-metal or metalloid to those atoms.", "The remaining notes are on the crystal's structure and ground state.", "r²SCAN+U+rVV10 can choose the wrong magnetic order, or give one to a crystal that really has none."], "caution": "The crystal's structure or ground state is in some doubt; see the notes after the results.", "values": {"mean_charges_e": {"Mo": 1.46, "Se": -0.67, "Br": -0.53}, "mean_basin_volumes_Å3": {"Mo": 15.6, "Se": 30.4, "Br": 33.1}}, "structure": {"cell": {"a": 7.632, "c": 6.128}, "sites": [["Mo", "3d", 0.1636, 0.8364, 0], ["Se", "1a", 0, 0, 0.2316], ["Br", "1b", "1/3", "2/3", 0.7426], ["Br", "3d", 0.4965, 0.5035, 0.2365], ["Br", "3d", 0.837, 0.163, 0.754]], "relaxed_in": "r²SCAN+U+rVV10 (U = 2.7 eV on Mo)", "starting_structure": "a calculated one, made by putting other elements into a structure from the Materials Project or the Crystallography Open Database and relaxing it with the learned potential PET-OMat"}, "ground_state": {"method": "r²SCAN+U+rVV10", "program": "our DFT code", "energy_above_hull_meV_per_atom": 11, "magnetic_order": "ferromagnetic", "kind_of_order_is_decided_in_this_method": false}, "notes_on_the_results": {"notes": ["The remaining notes are on the crystal's structure and ground state.", "The crystal's relaxation moved far from the starting structure.", "The magnetic order is undecided, since the runs disagree on how the lowest states rank.", "A U works against bonds between atoms of Mo or W, and favours moments in their place. In this crystal, atoms of Mo or W have moments, and their polyhedra share edges or faces. Not all such neighbours really bond. But if these do, their moments, their couplings and the gap may be false, and a form with shorter bonds may be more stable.", "The gap in r²SCAN+U+rVV10 may be too narrow, but a U on Mo or W can also open a gap in a crystal that is really a metal."]}, "run_times": {"this_property": ["Our DFT code, r²SCAN+U+rVV10 single point with Bader charges (11 atoms, 162 k-points, spin-polarised): 24 s on 16 vCPUs (Intel Xeon)."]}}